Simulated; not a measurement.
{"formula": "LaNiO2", "space_group": "P4/mmm", "property": "relaxed structure and ground state", "method": {"name": "r²SCAN+D3", "program": "dft", "in_general": "The crystal is relaxed with density functional theory in a plane-wave PAW code, using r²SCAN+D3, with spin. That is r²SCAN, a meta-GGA functional, with the D3(BJ) correction for dispersion forces. DFT starts from a learned potential's guess (PET-MAD or PET-OMat) where that lies near the starting structure, and from the starting structure too where the guess goes far. A few collinear magnetic orders are tried wherever a moment survives, and the relaxation keeps the starting symmetry unless such an order lowers it. All this is at 0 K, for perfectly ordered crystals, without zero-point energy, spin–orbit coupling or a Hubbard U. D3 adds an attraction between pairs of atoms, whose strength goes by their elements and their numbers of neighbours. It is used with Becke–Johnson damping and without its three-body term. D4 has one, but its pair terms differ too, since they depend on charges and have other fitted numbers. In the binding between layers, chains or molecules, that difference outweighed the triples in about half of 38 crystals that we compared. For some elements the pairs' strength can change abruptly with the number of neighbours, which put steps of up to 75 meV per atom in the energies of their measured crystals as we scaled the cells. Such steps turned up with Cr, Mn, Fe, Co, Ni, Ge, Mo, Tc, Ru, Pd, In, Sn, W, Re, Tl and Pb, though seldom with some of them.", "caveats": ["In our tests, without D3, r²SCAN made most magnetic metals' net moments too large, a few by over half. A weak moment can be several times too large, and even a large one may not be real.", "The ground state's runs didn't search the filling of the open d or f shell, so a state of lower energy, perhaps with a gap, may have been missed."]}, "notes": ["In our tests, without D3, r²SCAN made most magnetic metals' net moments too large, a few by over half. A weak moment can be several times too large, and even a large one may not be real.", "The dispersion term of r²SCAN+D3 can change abruptly with an atom's number of neighbours. As we scaled measured crystals' cells, this put steps of up to 15 meV per atom in the energies of some with Ni. We didn't check this crystal or its elements' references for such a step. One could make its cell and energy wrong."], "structure": {"cell": {"a": 3.943, "c": 3.342}, "sites": [["La", "1a", 0, 0, 0], ["Ni", "1d", 0.5, 0.5, 0.5], ["O", "2e", 0, 0.5, 0.5]], "relaxed_in": "r²SCAN+D3", "starting_structure": "a calculated one from the Materials Project", "before_relaxation": {"space_group": "P4/mmm", "cell": {"a": 4.002, "c": 3.339}, "sites": [["La", "1a", 0, 0, 0], ["Ni", "1d", 0.5, 0.5, 0.5], ["O", "2e", 0, 0.5, 0.5]]}}, "values": {"volume_Å3_per_atom": 12.99, "density_g_per_cm3": 7.34, "formation_energy_eV_per_atom": -2.484, "band_gap_eV": 0.0, "magnetic_order": "antiferromagnetic", "net_spin_moment_μB_per_formula_unit": 0.0, "largest_atomic_spin_moment_μB": 0.96}, "notes_on_the_results": {"notes": ["Relaxed LaNiO₂: space group P4/mmm, 4 atoms in the primitive cell, 12.99 Å³ per atom, 7.34 g/cm³", "Neighbours: La has 8 O at 2.58 Å and 8 Ni at 3.25 Å [LaO₈ cube]. Ni has 4 O at 1.97 Å and 8 La at 3.25 Å. O has 2 Ni at 1.97 Å (180° apart) and 4 La at 2.58 Å. The shortest La–La distance is 3.34 Å and Ni–Ni 3.34 Å.", "Formation energy: −2.484 eV per atom, from double hcp La (space group P6_3/mmc), ferromagnetic fcc Ni (space group Fm-3m) and O₂ molecules.", "Magnetism: antiferromagnetic, with no net moment. Spins are parallel out to 3.34 Å, and opposed in all of the Ni–Ni pairs at 3.94 Å and in all at 5.17 Å. The spins form alternating (110) layers, 2.8 Å apart. The pairs that O bridges at over 140° are Ni–O–Ni at 3.94 Å (180°), all opposed. The moments within atomic spheres, whose radii are about 0.4 of each atom's shortest bond and so grow with it, are Ni ±0.96 μB.", "This is the lowest state found from ten collinear starts. On the structure relaxed from parallel spins, rougher runs with fewer k-points give the states these energies in meV per Ni, by the share of Ni–Ni pairs that are opposed: this order (none at 3.36 Å and all at 3.93 Å), −74; half at 3.36 Å and all at 3.93 Å, −63; all at 3.36 Å and all at 3.93 Å, −63; none at 3.36 Å and half at 3.93 Å, −24; parallel, 0. With each relaxed and with the full k-points, this state lies 76 meV per Ni below parallel spins. The list leaves out further states, from −22 up.", "Band gap (r²SCAN+D3): none, as the valence and conduction bands overlap, by at least 0.10 eV. The density of states at the Fermi level, averaged over about 0.1 eV, is 0.10 per eV per atom."]}, "run_times": {"this_calculation": ["r²SCAN+D3 single point, 14 runs: from 3 s (4 atoms, 360 k-points, light settings) to 24 s (8 atoms, 882 k-points, spin-polarised) on 4 vCPUs, summing to 2.3 min.", "r²SCAN+D3 relaxation (4 atoms, 686 k-points, spin-polarised, 6 steps): 24 s on 4 vCPUs (Intel Xeon).", "r²SCAN+D3 relaxation, 2 runs (spin-polarised, 5 steps): 10 s (8 atoms, 350 k-points) and 12 s (4 atoms, 4,056 k-points) on 16 vCPUs.", "r²SCAN+D3 single point with band energies, 2 runs (8 atoms, 882 k-points, spin-polarised): 12 s (bands at 635 k-points) and 20 s (bands at 213 k-points) on 16 vCPUs.", "r²SCAN+D3 single point with band energies (8 atoms, 882 k-points, bands at 24 k-points, spin-polarised): 22 s on 4 vCPUs (Intel Xeon).", "s-dftd3, D3 dispersion energies at several volumes (4 atoms): 1 s on 4 vCPUs (Intel Xeon).", "Together these used 27 vCPU-minutes."]}}